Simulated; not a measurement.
{"formula": "Li4Cu3AcF12", "space_group": "Im-3", "property": "Bader charges", "method": {"name": "r²SCAN+U (U = 3 eV on Cu), with Bader's analysis of the density", "program": "our DFT code", "known_error": "In our tests on over 100 crystals, our DFT code's and VASP's mean charges of an element differed by 0.01 e in the median, and by about 0.3 e at most, in perchlorates, where our DFT code's match a calculation with all the electrons."}, "notes": ["A Bader charge is not an oxidation state: in a salt it's usually smaller, and in an alloy it also counts how the atoms share the space.", "Our own script averages the atoms' charges, and gives any maximum of the density on a bond between two like atoms of a non-metal or metalloid to those atoms.", "Electrons between the atoms, as in an electride, count as an atom's unless the density has a maximum there.", "The values leave out spin–orbit coupling.", "The remaining notes are on the crystal's structure and ground state.", "r²SCAN+U can choose the wrong magnetic order, or give one to a crystal that really has none."], "caution": "The crystal's structure or ground state is in some doubt; see the notes after the results.", "structure": {"cell": {"a": 7.504}, "sites": [["Li", "8c", 0.25, 0.25, 0.25], ["Cu", "6b", 0, 0.5, 0.5], ["Ac", "2a", 0, 0, 0], ["F", "24g", 0, 0.1755, 0.3033]], "relaxed_in": "r²SCAN+U (U = 3 eV on Cu)", "starting_structure": "a calculated one from the Alexandria database"}, "values": {"mean_charges_e": {"Li": 0.91, "Cu": 1.22, "Ac": 2.47, "F": -0.81}, "mean_basin_volumes_Å3": {"Li": 2.8, "Cu": 11.0, "Ac": 18.4, "F": 12.4}}, "ground_state": {"method": "r²SCAN+U", "program": "our DFT code", "energy_above_hull_meV_per_atom": 39, "magnetic_order": "ferromagnetic", "kind_of_order_is_decided_in_this_method": false}, "notes_on_the_results": {"notes": ["The remaining notes are on the crystal's structure and ground state.", "The lowest calculated mixture of competing phases rests on the fitted energy of Cu, with which that metal's compounds are usually off by 0.1 eV for each of its atoms, and seldom by over 0.3. Alloys and other metal-rich compounds of Cu are left out in r²SCAN+U, and one of them might lower the mixture.", "The magnetic order is undecided, since the lowest states are too close to rank with confidence.", "The ground state's Fermi level lies less than 0.1 eV above a gap of about 2.9 eV, with 1 electron between them for every 20 atoms, and less than 0.1 eV below a gap of about 2.7 eV, with 2 holes between them for every 20 atoms. A functional without exact exchange, or a high symmetry, can spread out a carrier that the real crystal traps.", "The crystal comes out as a metal with its U, which suits insulators: a U favours moments, and an order of charges or orbitals that would open a gap can be missed."]}, "run_times": {"this_property": ["Our DFT code, r²SCAN+U single point with Bader charges (20 atoms, 8×8×8 k-mesh, spin-polarised): 35 s on 16 vCPUs (Intel Xeon)."]}}